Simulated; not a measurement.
{"formula": "HoSI", "space_group": "Pmmn", "property": "infrared spectrum", "method": {"name": "r²SCAN+rVV10, from the harmonic vibrations at Γ and the Born charges, with the response to a field in r²SCAN", "program": "our DFT code", "known_error": "In our tests of r²SCAN on 200 measured infrared and Raman lines of 41 crystals, half of the frequencies were within 1.6% and nine in ten within 7%, soft ones worst, but no intensity was compared with a measurement; none of those tests used our PAW files with 4f in the core."}, "notes": ["By symmetry, the optical modes are 3Ag + 3B2g + 3B3g, seen in Raman spectra alone; and 2B1u + 2B2u + 2B3u, seen in infrared spectra alone.", "Only a few kinds of bond are examined in naming a mode's motion, so it may also stretch others.", "The lines are at their harmonic, transverse frequencies. Stability away from Γ wasn't calculated. Intensities are areas, averaged over directions and for a mole of the formula as it's written. A relative one has the largest as 100, and is null where symmetry forbids the line. Brackets give the direction of the field that is absorbed. Only the main shares of the kinetic energy are given.", "The values leave out spin–orbit coupling.", "The remaining notes are on the crystal's structure and ground state.", "Ho is calculated as trivalent, with its 4f electrons held in the core, so their moment and levels are left out. Its PAW file is pslibrary's, regenerated with an added f projector that was set by agreement with VASP.", "The gap in r²SCAN+rVV10 is usually too narrow, but the 4f levels that are left out, above all Pr's and Tb's, can really lie inside a wide gap, and make the real one narrower still.", "With spin–orbit coupling a gap in r²SCAN+rVV10 is usually too narrow, so it needn't be nearer the real one than the gap without.", "The ground state's values with spin–orbit coupling are our DFT code's without it, plus the changes that VASP finds in r²SCAN, since our DFT code can't add it with our PAW files that hold 4f electrons in the core."], "caution": "The crystal's structure or ground state is in some doubt; see the notes after the results.", "structure": {"origin_choice": 2, "cell": {"a": 4.133, "b": 5.307, "c": 9.135}, "sites": [["Ho", "2a", 0.25, 0.25, 0.1209], ["S", "2b", 0.25, 0.75, 0.0724], ["I", "2b", 0.25, 0.75, 0.6393]], "relaxed_in": "r²SCAN+rVV10", "starting_structure": "a calculated one from the Materials Project"}, "values": {"infrared_active_lines": 6, "strongest_line_cm-1": 249, "its_intensity_km_per_mol": 481, "total_intensity_km_per_mol": 907, "highest_polar_longitudinal_frequency_cm-1": 339, "lines": [{"frequency_cm-1": 39, "symmetry": "B2u (∥ b)", "relative_intensity": 1, "raman_active": false, "kinetic_energy": "I 61%, Ho 34%"}, {"frequency_cm-1": 46, "symmetry": "B3g", "relative_intensity": null, "raman_active": true, "kinetic_energy": "I 100%"}, {"frequency_cm-1": 58, "symmetry": "B2g", "relative_intensity": null, "raman_active": true, "kinetic_energy": "I 54%, Ho 44%"}, {"frequency_cm-1": 69, "symmetry": "Ag", "relative_intensity": null, "raman_active": true, "kinetic_energy": "I 54%, Ho 41%"}, {"frequency_cm-1": 87, "symmetry": "B3g", "relative_intensity": null, "raman_active": true, "kinetic_energy": "Ho 96%"}, {"frequency_cm-1": 96, "symmetry": "B3u (∥ a)", "relative_intensity": 13, "raman_active": false, "kinetic_energy": "I 60%, Ho 37%"}, {"frequency_cm-1": 104, "symmetry": "B2g", "relative_intensity": null, "raman_active": true, "kinetic_energy": "Ho 52%, I 46%"}, {"frequency_cm-1": 139, "symmetry": "B1u (∥ c)", "relative_intensity": 5, "raman_active": false, "kinetic_energy": "I 61%, Ho 35%"}, {"frequency_cm-1": 160, "symmetry": "Ag", "relative_intensity": null, "raman_active": true, "kinetic_energy": "Ho 49%, I 46%"}, {"frequency_cm-1": 199, "symmetry": "B3u (∥ a)", "relative_intensity": 52, "raman_active": false, "kinetic_energy": "S 87%", "motion": "stretches Ho–S"}, {"frequency_cm-1": 217, "symmetry": "Ag", "relative_intensity": null, "raman_active": true, "kinetic_energy": "S 90%", "motion": "stretches Ho–S"}, {"frequency_cm-1": 235, "symmetry": "B2g", "relative_intensity": null, "raman_active": true, "kinetic_energy": "S 96%", "motion": "stretches Ho–S"}, {"frequency_cm-1": 247, "symmetry": "B1u (∥ c)", "relative_intensity": 18, "raman_active": false, "kinetic_energy": "S 86%", "motion": "stretches Ho–S"}, {"frequency_cm-1": 249, "symmetry": "B2u (∥ b)", "relative_intensity": 100, "raman_active": false, "kinetic_energy": "S 85%", "motion": "stretches Ho–S"}, {"frequency_cm-1": 317, "symmetry": "B3g", "relative_intensity": null, "raman_active": true, "kinetic_energy": "S 97%", "motion": "stretches Ho–S"}]}, "ground_state": {"method": "r²SCAN+rVV10", "program": "our DFT code", "energy_above_hull_meV_per_atom": 0, "magnetic_order_without_4f_moments": "none"}, "notes_on_the_results": {"notes": ["The Born charges, as means over directions and each element's atoms, are 3.61 for Ho, −2.47 for S and −1.14 for I. A line's dipole needn't follow from the mean Born charges, since their principal values run from 2.61 to 4.22 for Ho, from −3.58 to −1.40 for S and from −1.78 to −0.42 for I.", "The remaining notes are on the crystal's structure and ground state.", "The ground state's band edges weren't searched for again with spin–orbit coupling, so its gap with that may be too wide."]}, "run_times": {"this_property": ["Our DFT code, r²SCAN+rVV10 finite-difference Γ-point phonons with their ground state (6 atoms, 105 k-points): 1.8 min on 16 vCPUs (AMD EPYC).", "Our DFT code, r²SCAN DFPT permittivity and Born charges with their ground state (6 atoms, 105 k-points, 192-point k-mesh for the field's response in a reduced basis, 576-point k-mesh for the sum of the electric susceptibility): 73 s on 16 vCPUs (AMD EPYC).", "Together these used 48 vCPU-minutes."]}}